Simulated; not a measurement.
{"material": "amorphous SiO₂/largely crystalline HfO₂ with an oxide layer of 75% Lu and 25% Be", "family": "dipole layers between amorphous silica and largely crystalline hafnia", "design": {"dopant": "Lu", "codopant": "Be", "share": 25}, "added_cations_1e14_per_cm2": {"Be": 1.81, "Lu": 5.44}, "method": "Learned potentials made this structure. NEP89 quenched the two films, and PET-MAD relaxed them, and then, with every mass set to 25 u, melted the middle of the stack at 5000 K, held it at 3200 K for 4.5 ps, cooled it to 1400 K in 9 ps and then to 100 K, and relaxed it. r²SCAN at 500 eV (PAW, Γ point, dipole correction) then relaxed it for up to 12 steps, towards 0.12 eV/Å. Atoms tagged 0 stayed where the potentials put them, and those tagged 2 moved as one body. The undoped stacks' and crystalline oxides' values were calculated beforehand in the DFT code, with the same PAW files. A threshold shift is the vacuum step of a blank, which is the same stack with a layer of HfO₂, less this stack's.", "check_against_measurements": "This method missed its check: for six elements, differences between mean shifts were 0.32 V off, where 0.25 was allowed and predicting no change gives 0.44. That supports a large change's direction, and not its size. The other quantities are unchecked. No measured shift was compared for Be. No measured shift was compared for Lu.", "limits": "There is no silicon channel, gate metal or fixed charge, and the layer was put at the interface by hand. The potentials have no explicit long-range electrostatics. PET-MAD's energies favour large dipoles more than r²SCAN's do, so it probably exaggerates differences between layers. The slab's free faces can set its gap. The melt's height is fixed by an assumed volume for each oxide, which the added thickness mostly repeats.", "note": "This is one small glass. Its step scatters from glass to glass by 0.6 to 1.2 V, depending on the layer, so only the mean of many is a prediction. A state's shares are as the DFT code divides it among the atoms, and another division would give other shares.", "zero_of_the_shifts": "The blank only adds HfO₂ to HfO₂, which should shift nothing, yet its vacuum step lies 0.26 ± 0.05 V from that of the stack with no layer, for an unknown cause. So the zero of these shifts is unsure by about that much, and those from the blank were mostly more negative than the measured ones. This layer's mean shift is negative from the blank and positive from the stack with no layer, so the calculation doesn't show which way it moves a threshold.", "threshold_shift_of_all_cells_V": {"mean": -0.246, "standard_error": 0.077, "cells": 128, "mean_from_the_stack_with_no_layer": 0.019}, "r2SCAN": {"vacuum_step_hafnia_less_silica_eV": -1.424, "slab_gap_eV": 4.317, "highest_filled_state_shares": {"O": 0.93, "Si": 0.01, "Hf": 0.04, "Lu": 0.02, "Be": 0.0}, "lowest_empty_state_shares": {"O": 0.4, "Si": 0.0, "Hf": 0.6, "Lu": 0.0, "Be": 0.0}, "threshold_shift_V": -0.069, "largest_force_left_eV_per_angstrom": 0.09, "dopants": {"Be": {"effective_coordination_number": 2.9, "oxygen_bond_angstrom": 1.541, "share_of_its_oxygens_on_Si": 0.6, "share_of_its_oxygens_on_Hf": 0.0}, "Lu": {"effective_coordination_number": 4.97, "oxygen_bond_angstrom": 2.183, "share_of_its_oxygens_on_Si": 0.38, "share_of_its_oxygens_on_Hf": 0.62}}, "Si_O_Si_bridges": 42, "oxygens_on_one_Si": 12, "O_O_bonds": 0}, "HSE06_on_that_structure": {"vacuum_step_hafnia_less_silica_eV": -1.514, "slab_gap_eV": 5.398}, "structure_from_the_learned_potentials": {"cell_angstrom": [10.5, 10.5, 29.0], "elements": "O Si Si O O Si Si O O Si O O Si O O O O O Si O O O O O O O O O Si O O Si O O O Si Si O O O Si O O O Si O O Si O O Si Si Si O Si O O O O Si O O Si Si Si O Si Si O O O O Hf Hf O Hf Hf O O O Hf Hf O O O O O O O O O O Hf O O O Hf Hf Hf O O O O O O Hf O Hf O O O O O O O O O Hf Hf Hf O O O Hf O O O Hf O O Hf Hf Hf O O Hf O O Hf O O Hf O Hf O O Lu O Lu O Lu O Be O O Lu Be Lu O O O Lu O", "tags": "1000101111101001001100001010101011101111000010000101110001101010001001101211121122121222121222211212211122211212112222212111111212112122221111221111111111111111111", "positions_angstrom": [[0.128, 0.384, 9.852], [2.773, 7.508, 6.257], [5.548, 6.995, 7.061], [3.584, 1.217, 8.002], [2.764, 1.064, 10.373], [3.217, 6.475, 8.767], [9.709, 5.514, 10.753], [0.875, 2.333, 11.558], [4.94, 10.218, 9.823], [6.797, 6.457, 10.945], [7.611, 2.59, 9.477], [2.497, 7.604, 7.857], [1.26, 0.9, 10.922], [8.548, 8.969, 6.099], [0.393, 4.509, 6.836], [6.062, 6.376, 12.41], [6.854, 7.806, 7.573], [10.115, 5.268, 9.199], [4.138, 1.117, 9.543], [3.045, 6.748, 12.817], [9.142, 8.653, 8.67], [6.147, 5.694, 6.3], [2.276, 0.732, 5.87], [8.913, 0.657, 7.636], [0.622, 5.958, 11.449], [10.33, 0.14, 5.492], [6.371, 10.045, 12.107], [8.212, 4.478, 7.543], [6.301, 9.634, 10.559], [4.796, 1.503, 5.72], [9.088, 4.173, 11.413], [2.027, 4.667, 6.789], [3.011, 6.436, 10.357], [9.273, 9.518, 12.469], [5.038, 2.408, 10.088], [0.05, 9.358, 9.09], [6.193, 3.467, 9.596], [8.53, 2.258, 13.268], [6.502, 7.921, 16.441], [8.448, 6.552, 10.972], [6.69, 4.342, 7.0], [7.545, 0.778, 5.376], [4.416, 7.71, 6.105], [2.776, 3.269, 6.38], [7.819, 8.862, 16.221], [5.593, 3.934, 8.142], [2.401, 5.958, 5.822], [9.656, 5.201, 7.651], [9.346, 6.672, 7.04], [4.633, 9.816, 17.795], [8.824, 0.057, 6.104], [1.445, 3.223, 12.798], [0.253, 9.044, 12.071], [0.448, 8.496, 10.461], [1.202, 10.078, 6.197], [2.55, 5.073, 8.278], [4.798, 6.534, 8.421], [7.513, 10.443, 9.768], [6.363, 7.96, 10.39], [6.364, 1.635, 6.133], [6.445, 4.943, 10.313], [6.475, 1.238, 7.715], [9.112, 3.724, 12.971], [3.366, 1.736, 6.487], [7.773, 1.135, 8.698], [0.888, 9.844, 7.788], [2.235, 5.844, 11.656], [8.456, 7.984, 7.365], [6.737, 3.186, 5.888], [2.498, 4.315, 12.148], [2.712, 0.388, 16.179], [1.851, 8.677, 5.604], [4.504, 3.377, 19.452], [4.602, 2.135, 23.198], [2.404, 7.955, 15.25], [7.992, 8.335, 19.525], [1.155, 3.186, 19.467], [2.851, 0.986, 23.622], [7.981, 1.518, 18.367], [10.007, 2.0, 19.687], [2.849, 10.052, 22.095], [6.354, 10.051, 22.093], [8.895, 7.966, 15.408], [4.602, 3.388, 21.617], [9.954, 2.843, 15.864], [6.354, 8.678, 23.563], [9.852, 8.677, 23.575], [8.113, 8.64, 21.612], [2.801, 7.362, 19.642], [2.85, 6.239, 23.624], [6.394, 9.688, 19.941], [4.602, 0.663, 21.808], [9.849, 4.797, 22.099], [8.101, 5.916, 21.804], [6.353, 0.986, 23.621], [2.909, 9.868, 19.895], [8.258, 3.172, 19.491], [4.601, 7.385, 23.195], [8.121, 3.628, 15.804], [1.094, 8.639, 21.612], [8.104, 3.39, 21.615], [9.871, 7.257, 19.839], [2.82, 2.088, 19.673], [0.798, 7.146, 17.674], [1.101, 0.667, 21.806], [2.848, 4.799, 22.102], [4.6, 5.913, 21.809], [2.996, 0.628, 18.185], [6.168, 7.196, 19.525], [6.353, 3.427, 23.57], [1.979, 2.354, 14.04], [8.104, 0.666, 21.803], [6.78, 5.292, 15.996], [9.83, 4.539, 19.998], [1.101, 3.388, 21.619], [2.848, 8.679, 23.563], [6.352, 6.238, 23.622], [8.104, 2.133, 23.197], [6.352, 4.8, 22.099], [1.048, 1.648, 15.687], [4.603, 8.638, 21.612], [6.771, 2.311, 15.871], [7.2, 10.114, 15.382], [6.122, 6.178, 17.681], [6.425, 4.042, 19.872], [1.058, 9.706, 18.013], [8.323, 9.462, 17.687], [8.103, 7.385, 23.195], [4.348, 7.276, 17.551], [9.847, 3.425, 23.573], [1.07, 8.393, 19.518], [4.604, 8.542, 19.439], [1.098, 7.386, 23.196], [2.836, 4.584, 19.954], [9.848, 6.234, 23.624], [9.852, 10.047, 22.097], [9.852, 0.982, 23.624], [1.099, 5.914, 21.808], [9.864, 5.806, 18.388], [4.737, 1.874, 18.138], [1.158, 1.789, 17.778], [9.875, 0.537, 18.24], [2.852, 3.428, 23.574], [1.101, 2.132, 23.201], [8.125, 6.794, 18.091], [0.16, 4.011, 13.391], [6.358, 0.839, 17.234], [4.624, 4.762, 17.998], [2.754, 5.88, 18.167], [5.119, 7.528, 14.327], [0.532, 8.625, 15.986], [9.741, 9.808, 19.887], [2.129, 7.622, 13.777], [10.267, 0.14, 15.989], [8.264, 4.735, 13.972], [7.12, 6.617, 14.424], [4.673, 6.902, 13.042], [4.288, 8.659, 15.901], [0.778, 8.072, 13.27], [8.514, 4.24, 17.788], [1.028, 4.565, 18.001], [7.887, 0.254, 13.326], [1.294, 10.314, 12.129]]}, "structure_after_r2SCAN": {"cell_angstrom": [10.5, 10.5, 29.0], "elements": "O Si Si O O Si Si O O Si O O Si O O O O O Si O O O O O O O O O Si O O Si O O O Si Si O O O Si O O O Si O O Si O O Si Si Si O Si O O O O Si O O Si Si Si O Si Si O O O O Hf Hf O Hf Hf O O O Hf Hf O O O O O O O O O O Hf O O O Hf Hf Hf O O O O O O Hf O Hf O O O O O O O O O Hf Hf Hf O O O Hf O O O Hf O O Hf Hf Hf O O Hf O O Hf O O Hf O Hf O O Lu O Lu O Lu O Be O O Lu Be Lu O O O Lu O", "tags": "1000101111101001001100001010101011101111000010000101110001101010001001101211121122121222121222211212211122211212112222212111111212112122221111221111111111111111111", "positions_angstrom": [[0.126, 0.374, 9.838], [2.773, 7.508, 6.257], [5.548, 6.995, 7.061], [3.584, 1.217, 8.002], [2.787, 0.972, 10.385], [3.217, 6.475, 8.767], [9.714, 5.507, 10.74], [0.89, 2.316, 11.473], [4.965, 10.195, 9.779], [6.796, 6.436, 10.889], [7.614, 2.583, 9.47], [2.497, 7.604, 7.857], [1.269, 0.862, 10.901], [8.548, 8.969, 6.099], [0.393, 4.509, 6.836], [6.002, 6.284, 12.306], [6.854, 7.806, 7.573], [10.115, 5.268, 9.199], [4.148, 1.088, 9.533], [3.016, 6.678, 12.764], [9.142, 8.653, 8.67], [6.147, 5.694, 6.3], [2.276, 0.732, 5.87], [8.913, 0.657, 7.636], [0.621, 5.958, 11.446], [10.33, 0.14, 5.492], [6.362, 10.042, 12.079], [8.212, 4.478, 7.543], [6.319, 9.623, 10.534], [4.796, 1.503, 5.72], [9.146, 4.121, 11.335], [2.027, 4.667, 6.789], [3.011, 6.445, 10.344], [9.238, 9.491, 12.471], [5.035, 2.388, 10.082], [0.05, 9.358, 9.09], [6.191, 3.444, 9.582], [8.608, 2.219, 13.191], [6.474, 7.634, 16.325], [8.446, 6.524, 10.982], [6.69, 4.342, 7.0], [7.545, 0.778, 5.376], [4.416, 7.71, 6.105], [2.776, 3.269, 6.38], [7.775, 8.569, 16.074], [5.593, 3.934, 8.142], [2.401, 5.958, 5.822], [9.656, 5.201, 7.651], [9.346, 6.672, 7.04], [4.635, 9.6, 17.614], [8.824, 0.057, 6.104], [1.506, 3.165, 12.716], [0.218, 9.037, 12.073], [0.439, 8.494, 10.468], [1.202, 10.078, 6.197], [2.55, 5.073, 8.278], [4.798, 6.534, 8.421], [7.531, 10.435, 9.756], [6.388, 7.953, 10.362], [6.364, 1.635, 6.133], [6.482, 4.923, 10.257], [6.475, 1.238, 7.715], [9.211, 3.668, 12.878], [3.366, 1.736, 6.487], [7.773, 1.135, 8.698], [0.888, 9.844, 7.788], [2.229, 5.789, 11.6], [8.456, 7.984, 7.365], [6.737, 3.186, 5.888], [2.537, 4.259, 12.04], [2.721, 0.124, 15.949], [1.851, 8.677, 5.604], [4.466, 3.135, 19.207], [4.584, 1.84, 22.955], [2.367, 7.661, 15.201], [7.958, 8.029, 19.313], [1.132, 2.929, 19.221], [2.832, 0.692, 23.379], [7.947, 1.238, 18.12], [9.986, 1.726, 19.438], [2.83, 9.758, 21.852], [6.336, 9.756, 21.85], [8.825, 7.686, 15.216], [4.583, 3.093, 21.373], [9.954, 2.592, 15.64], [6.335, 8.384, 23.32], [9.834, 8.382, 23.331], [8.094, 8.345, 21.369], [2.745, 7.1, 19.402], [2.831, 5.944, 23.38], [6.387, 9.405, 19.706], [4.583, 0.369, 21.564], [9.831, 4.503, 21.856], [8.083, 5.621, 21.56], [6.334, 0.691, 23.378], [2.894, 9.604, 19.664], [8.236, 2.891, 19.245], [4.583, 7.091, 22.952], [8.115, 3.358, 15.555], [1.075, 8.345, 21.369], [8.086, 3.095, 21.372], [9.845, 6.964, 19.626], [2.798, 1.827, 19.443], [0.717, 6.901, 17.444], [1.082, 0.372, 21.563], [2.83, 4.504, 21.858], [4.582, 5.618, 21.566], [2.971, 0.374, 17.978], [6.125, 6.913, 19.335], [6.335, 3.133, 23.326], [2.043, 2.256, 13.92], [8.085, 0.372, 21.56], [6.718, 4.99, 15.814], [9.8, 4.251, 19.757], [1.082, 3.094, 21.376], [2.829, 8.384, 23.32], [6.333, 5.943, 23.379], [8.085, 1.839, 22.954], [6.333, 4.505, 21.855], [1.041, 1.399, 15.474], [4.584, 8.343, 21.369], [6.833, 1.95, 15.485], [7.12, 9.817, 15.275], [6.072, 5.89, 17.499], [6.402, 3.793, 19.608], [1.054, 9.464, 17.782], [8.378, 9.14, 17.496], [8.085, 7.091, 22.951], [4.319, 7.041, 17.369], [9.829, 3.131, 23.33], [1.019, 8.126, 19.276], [4.57, 8.263, 19.212], [1.08, 7.092, 22.953], [2.797, 4.326, 19.705], [9.83, 5.939, 23.381], [9.833, 9.753, 21.854], [9.833, 0.688, 23.381], [1.081, 5.62, 21.565], [9.828, 5.535, 18.161], [4.701, 1.663, 17.872], [1.148, 1.541, 17.541], [9.861, 0.267, 18.019], [2.833, 3.134, 23.331], [1.082, 1.838, 22.958], [8.071, 6.47, 17.913], [0.245, 3.981, 13.323], [6.314, 0.614, 16.99], [4.552, 4.506, 17.751], [2.696, 5.644, 17.89], [5.092, 7.418, 14.211], [0.444, 8.369, 15.753], [9.744, 9.532, 19.663], [2.097, 7.488, 13.721], [10.224, -0.096, 15.754], [8.347, 4.659, 13.87], [7.064, 6.417, 14.315], [4.633, 6.806, 12.944], [4.21, 8.49, 15.756], [0.76, 8.074, 13.29], [8.509, 3.933, 17.54], [0.991, 4.302, 17.756], [7.84, 0.236, 13.368], [1.251, 10.31, 12.14]]}, "run_times": ["melt and quench of 2 cells with the learned potential PET-MAD, 64 runs (163 atoms): 2,660 to 5,688 s each on 4 vCPUs (AMD EPYC, Intel Xeon).", "r²SCAN relaxation, 128 runs (163 atoms): 134 to 571 s each on 16 vCPUs (AMD EPYC, Intel Xeon).", "HSE06 single point, 4 runs (163 atoms): 427 to 854 s each on 16 vCPUs (AMD EPYC, Intel Xeon)."]}